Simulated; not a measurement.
{"formula": "Co2RuInN", "space_group": "P4/mmm", "property": "magnetocrystalline anisotropy and orbital moments", "method": {"name": "r²SCAN with spin–orbit coupling, in the projected form, by second variation, summed by tetrahedra, without the spins' canting", "program": "dft", "known_error": "On 20 ferromagnetic metals in our tests, given their measured structures and orders, it had the measured easy direction for 16 and the anisotropy constant within a factor of two for 10, but another order can reverse its sign. r²SCAN has no unique form for spins that can tilt. On 60 random magnets with small cells, in the DFT code but with smearing, older PAW data and coarser k-meshes, the spin–orbit part in its multicollinear form, which we trust less, differed from the projected form's by a median of 21%, and had the other sign for 6."}, "notes": ["The anisotropy is for 0 K, and includes the dipolar energy. We haven't tested the orbital moments against measurements.", "The remaining notes are on the crystal's structure and ground state.", "r²SCAN can give a metal moments that are too large, or that the real one lacks, and can choose the wrong order.", "r²SCAN puts the magnetic metals Cr, Fe and Co too low in energy beside many of their compounds, so this crystal's energy above the hull may be too high."], "caution": "The crystal's structure or ground state is in some doubt; see the notes after the results.", "structure": {"cell": {"a": 3.863, "c": 4.06}, "sites": [["Co", "2e", 0, 0.5, 0.5], ["Ru", "1a", 0, 0, 0], ["In", "1c", 0.5, 0.5, 0], ["N", "1b", 0, 0, 0.5]], "relaxed_in": "r²SCAN", "starting_structure": "a calculated one from the Alexandria database"}, "values": {"anisotropy_constant_MJ_per_m3": -2.57, "anisotropy_energy_meV_per_magnetic_atom": -0.49, "easy_plane_at_right_angles_to": "c", "direction_is_clear_of_the_k_point_error": true, "orbital_moments_μB": {"spins along c": {"Co": 0.018, "Ru": 0.006, "N": 0.001}, "spins along a": {"Co": 0.038, "Ru": -0.007, "N": 0.003}}}, "ground_state": {"method": "r²SCAN", "program": "dft", "energy_above_hull_meV_per_atom": 116, "magnetic_order": "ferrimagnetic", "kind_of_order_is_decided_in_this_method": false}, "notes_on_the_results": {"notes": ["In the calculated order, spins are parallel out to 3.86 Å, and opposed in half of the Co–Co pairs at 4.06 Å and in half at 4.89 Å. The real crystal's pattern can be another.", "Spin–orbit coupling is added to the collinear state by second variation. In r²SCAN the spin moments within atomic spheres are Co 1.28 and −1.20; Ru 0.50, 0.06 and −0.36; N 0.10 and −0.04 μB. The magnetic atoms are taken to be those of Co.", "The spins lie in the plane at right angles to c. Along c they cost 0.49 meV per magnetic atom more, so K = −2.57 MJ/m³, to within about 0.01 from the k-points and how they are summed.", "In meV per magnetic atom, the energy along a less that along c is made of −0.45 from spin–orbit coupling in second variation with smearing, +0.00 from removing the smearing and −0.03 from the dipolar fields between the atoms (without a sample's shape). Half the change in each element's spin–orbit energy is Co −0.18, Ru −0.26, In −0.01, N +0.00. That splits what two elements cause together equally between them, and would add up to the first part if second order were exact.", "Orbital moments are means over a site's atoms, projected on orthogonalised (Löwdin) atomic orbitals, in second variation, and positive where parallel to the atom's spin.", "The dipolar part is summed over the spin density of the run without spin–orbit coupling. It leaves out each atom's field on itself, taking an atom to be all the points that lie nearest to it.", "In its projected form, r²SCAN sees the spin density only along the direction that is being tested, so a tilt of the spins away from that direction has no exchange field. Symmetry lets the spins cant when they lie along some of these directions. The projected form leaves out the energy of that canting, which can exceed the whole anisotropy, and reverse its sign.", "The finest k-mesh has 1,600 points. The directions' energies are summed on it by tetrahedra, which have no smearing but converge more slowly with the k-mesh. The density, the spin and orbital moments and the elements' shares have a Gaussian smearing of 0.1 eV. The PAW data and the cutoff, of 561 eV, are the defaults of the DFT code.", "The remaining notes are on the crystal's structure and ground state.", "In its magnetic order, a distortion shifts atoms by up to 0.06 Å, which is averaged out in the structure that is given."]}, "run_times": {"this_property": ["r²SCAN single point (20 atoms, 200 k-points, spin-polarised): 1.9 min on 8 vCPUs (Intel Xeon).", "NumPy and SciPy, dipolar sum over the spin density: 12 s on 8 vCPUs (Intel Xeon).", "r²SCAN single point with force-theorem magnetic anisotropy, continued from the converged state (20 atoms, 200 k-points, 1,600-point k-mesh for the non-self-consistent bands, spin-polarised): 8.4 min on 8 vCPUs (Intel Xeon).", "Together these used 84 vCPU-minutes."]}}